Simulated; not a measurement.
{"formula": "NbPt2Cu", "space_group": "I4/mmm", "property": "electric field gradients and quadrupole couplings", "method": {"name": "r²SCAN", "program": "dft", "known_error": "These runs use's own PAW data, which differ from the ground state's."}, "notes": ["The gradients are for atoms at rest. Vzz is the tensor's principal value of largest size. A coupling is the size of eQVzz/h, for the isotope's tabulated quadrupole moment Q (Stone, IAEA, INDC(NDS)-0833, 2021).", "Spin–orbit coupling is left out, which can move the gradients at and beside Pt. In our tests it moved some heavy elements' by next to nothing, and Bi's in Bi₂Se₃ by over half.", "We haven't compared a gradient at Pt with measurement, so the known error doesn't cover it."], "caution": "Some of these results are doubtful; see the notes after them.", "structure": {"cell": {"a": 3.915, "c": 7.742}, "sites": [["Nb", "2a", 0, 0, 0], ["Pt", "4d", 0, 0.5, 0.25], ["Cu", "2b", 0, 0, 0.5]], "relaxed_in": "r²SCAN", "starting_structure": "a calculated one from the Alexandria database"}, "values": {"sites": {"Nb": {"Vzz_1e21_V_per_m2": 0.43, "asymmetry": 0.0, "isotope": "93Nb", "quadrupole_coupling_size_MHz": 3.33, "highest_NQR_line_MHz": 0.555}, "Pt": {"Vzz_1e21_V_per_m2": -4.58, "asymmetry": 0.0, "Vzz_axis": "along c"}, "Cu": {"Vzz_1e21_V_per_m2": -0.48, "asymmetry": 0.0, "isotope": "63Cu", "quadrupole_coupling_size_MHz": 2.56, "highest_NQR_line_MHz": 1.28}}}, "ground_state": {"method": "r²SCAN", "program": "dft", "energy_above_hull_meV_per_atom": 26, "magnetic_order": "none"}, "notes_on_the_results": {"notes": ["By Löwdin's projections in the DFT code, Pt's d orbitals hold 8.91 electrons, and dxy + dx²−y² − (dxz + dyz)/2 − dz² is −0.03, with z along the axis of Vzz. These counts move charge from anions to cations, so they compare only between sites with like neighbours, and to about 0.03 electron. A positive imbalance makes Vzz more positive, but uneven p orbitals, which aren't counted, often outweigh it.", "The gradient at Pt is what is left of large parts that cancel.", "At Nb and Cu, a coarser mesh of k-points may change the gradient by up to a quarter, or by 0.04 × 10²¹ V/m² where it is small.", "The remaining notes are on the crystal's structure and ground state.", "The crystal lies 26 meV per atom above another structure of this formula, one from OQMD in space group Pmmn."]}, "run_times": {"this_property": ["r²SCAN single point with electric field gradients (4 atoms, 16,000 k-points): 1.7 min on 4 vCPUs (Intel Xeon).", "r²SCAN single point with electric field gradients on a coarser k-mesh as a check (4 atoms, 6,615 k-points): 28 s on 4 vCPUs (Intel Xeon).", "r²SCAN single point (4 atoms, 3,456 k-points): 23 s on 4 vCPUs (AMD EPYC).", "Together these used 10 vCPU-minutes."]}}